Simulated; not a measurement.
{"formula": "PrCrO4", "space_group": "I4_1/amd", "property": "magnetic ground state among collinear orders", "method": {"name": "r²SCAN+U (U = 1 eV on Cr)", "program": "our DFT code", "known_error": "On oxides and halides with a U in our tests, it told rightly whether a magnet has a net moment or is an antiferromagnet in 158 of 184, missed measured ordered moments by 0.3 μB on average, and gave an order to 10 of 11 that really have none. Its competing phases and elements may have used one too. Put on one zero, their energies agreed within 0.13 meV per atom in nine of ten, but about one magnetic run in fifty ended in another state."}, "notes": ["The moments are spins alone, and a site's is that within a sphere whose radius is about 0.4 of its atom's shortest bond.", "Pr is calculated as trivalent, with its 4f electrons held in the core, so their moment and levels are left out. Its PAW file is pslibrary's, regenerated with an added f projector that was set by agreement with VASP.", "Pr's filled 4f level can really lie above the anions' bands, and narrow the gap greatly."], "caution": "Some of these results are doubtful; see the notes after them.", "structure": {"origin_choice": 2, "cell": {"a": 7.38, "c": 6.451}, "sites": [["Pr", "4a", 0, 0.75, 0.125], ["Cr", "4b", 0, 0.25, 0.375], ["O", "16h", 0, 0.074, 0.2056]], "relaxed_in": "r²SCAN+U (U = 1 eV on Cr)", "starting_structure": "a measured one from the Crystallography Open Database"}, "values": {"magnetic_order_without_4f_moments": "antiferromagnetic", "kind_of_order_is_decided_in_this_method": true, "net_moment_without_4f_moments_μB_per_formula_unit": 0.0, "site_moments_without_4f_moments_μB": {"Cr": [0.75, -0.75]}, "list_of_orders": [{"order": "the ground state's order (spins opposed in all of the Cr–Cr pairs at 4.03 Å, all at 6.09 Å and none at 6.13 Å)", "energy_meV_per_magnetic_atom": -10.3}, {"order": "spins opposed in 3/4 of the Cr–Cr pairs at 4.03 Å, 1/4 at 6.09 Å and half at 6.13 Å", "energy_meV_per_magnetic_atom": -7.1}, {"order": "spins opposed in half of the Cr–Cr pairs at 4.03 Å, half at 6.09 Å and all at 6.13 Å", "energy_meV_per_magnetic_atom": -6.0}, {"order": "spins opposed in half of the Cr–Cr pairs at 4.03 Å, half at 6.09 Å and half at 6.13 Å", "energy_meV_per_magnetic_atom": -5.8}, {"order": "parallel spins", "energy_meV_per_magnetic_atom": 0}]}, "ground_state": {"method": "r²SCAN+U", "program": "our DFT code", "energy_above_hull_meV_per_atom": 1}, "notes_on_the_results": {"notes": ["By their coarse meshes of k-points, the list's energies can be several meV off.", "Spins are opposed in all of the Cr–Cr pairs at 4.03 Å. The spins form alternating (110) layers, 2.6 Å apart.", "This is the lowest state found from 12 collinear starts. The list's distances and energies, per Cr, are from rougher runs with fewer k-points, on the structure relaxed from parallel spins. With the full k-points, and relaxed only where that promised a gain, this state lies 10.3 meV per Cr below parallel spins. Relaxing this order promised next to no gain, so its structure is the one to which the parallel start relaxed. The list leaves out further states, from −4.6 up.", "The electrons with a U may settle in several states, and this is the lowest that a search found in this cell. A run that starts from free atoms' orbitals, with high parallel spins, ends instead in a metal. That lies 10 meV per atom above the lowest state that a search of the orbitals finds, with both on a starting guess that a learned potential had relaxed and DFT hadn't.", "In our tests on oxides of tetravalent or pentavalent Cr, so narrow a gap in r²SCAN with a U was typically a quarter of HSE06's. So it may be several times too narrow, though the only one that we could set against measurement was too wide."]}}